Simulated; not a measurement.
{"formula": "GaAl2Te3", "space_group": "C2/m", "property": "relaxed structure and formation energy", "method": {"name": "r²SCAN+rVV10", "program": "dft", "known_error": "On layered crystals in our tests, it missed measured formation enthalpies by 0.08 eV per atom and volumes by 1.9% on average. Its competing phases and elements may have used any of our builds. Put on one zero, their energies agreed within 0.13 meV per atom in nine of ten, but about one magnetic run in fifty ended in another state."}, "notes": ["A learned potential took the relaxation's first steps, and DFT finished it. No distortion of lower symmetry was looked for, except any that an order of spins or orbitals brings, so the crystal may be unstable against one.", "The values with spin–orbit coupling rest on a further run, with no atom moved. All the others leave it out.", "The hull is built from a list of measured and predicted phases of these elements, in the same method. Most of those were relaxed by a learned potential and then loosely by DFT, which in a few left the potential's cell as it was.", "A label such as Al1 counts that element's sites, in the structure's order.", "The formation energy is relative to α-Ga, fcc Al and trigonal Te.", "The gap in r²SCAN+rVV10 is typically 20 to 30% too narrow, by our tests."], "values": {"formation_energy_eV_per_atom": -0.439, "energy_above_hull_meV_per_atom": 2, "cohesive_energy_eV_per_atom": 3.44, "band_gap_eV": 1.6, "gap_is_direct": false, "least_direct_gap_eV": 1.66, "density_g_per_cm3": 4.5, "volume_Å3_per_atom": 31.18, "magnetic_order": "none", "formation_energy_with_spin_orbit_eV_per_atom": -0.431, "band_gap_with_spin_orbit_eV": 1.55, "least_direct_gap_with_spin_orbit_eV": 1.61, "dimensions_of_bonding": 2, "is_polar": false, "nearest_neighbours_Å": {"Ga–Al": 2.47, "Al–Al": 2.55, "Al–Te": 2.65}, "neighbours": {"Ga": "1 Al at 2.47 Å and 3 Te (1 at 2.68 and 2 at 2.69 Å) [GaTe₃, with angles of 99 and 103°]", "Al1": "1 Ga at 2.47 Å and 3 Te at 2.65 Å [AlTe₃, with angles of 101 and 109°]", "Al2": "1 Al at 2.55 Å and 3 Te (1 at 2.68 and 2 at 2.70 Å) [AlTe₃, with angles of 99 and 111°]", "Te1": "3 Al (1 at 2.65 and 2 at 2.70 Å)", "Te2": "2 Al at 2.65 Å and 1 Ga at 2.68 Å", "Te3": "1 Al at 2.68 Å and 2 Ga at 2.69 Å"}, "lowest_mixture_of_other_formulas": [{"formula": "Al7Te10", "space_group": "R32", "share_of_atoms": 0.708, "formation_energy_eV_per_atom": -0.52, "structure_is_from": "the Materials Project"}, {"formula": "GaAlTe2", "space_group": "Cm", "share_of_atoms": 0.167, "formation_energy_eV_per_atom": -0.44, "structure_is_from": "our own calculations"}, {"formula": "Ga", "share_of_atoms": 0.125}], "energy_above_that_mixture_meV_per_atom": 2}, "structure": {"cell": {"a": 17.83, "b": 4.091, "c": 10.64, "beta": 105.42}, "sites": [["Ga", "4i", 0.1438, 0, 0.4163], ["Al", "4i", 0.2448, 0, 0.2966], ["Al", "4i", 0.4352, 0, 0.9126], ["Te", "4i", 0.1559, 0, 0.0535], ["Te", "4i", 0.1571, 0, 0.673], ["Te", "4i", 0.4546, 0, 0.6713]], "relaxed_in": "r²SCAN+rVV10", "before_relaxation": {"source": "a calculated one from the Open Quantum Materials Database", "space_group": "C2/m", "cell": {"a": 18.263, "b": 4.133, "c": 10.864, "beta": 106.26}, "sites": [["Ga", "4i", 0.1424, 0, 0.4151], ["Al", "4i", 0.2421, 0, 0.2986], ["Al", "4i", 0.4365, 0, 0.9107], ["Te", "4i", 0.1536, 0, 0.0575], ["Te", "4i", 0.1609, 0, 0.6722], ["Te", "4i", 0.4558, 0, 0.6727]]}}, "notes_on_the_results": {"notes": ["Through its 3 Te, Ga shares corners with 2 Ga (Ga–Te–Ga 99°) and 4 Al. Through its 3 Te, each Al shares corners with 2 Ga and 4 Al (Al–Te–Al 95 to 101°).", "The strongest bonds, judged by their lengths, form layers, and the shortest contact between those is Te–Te at 4.05 Å.", "No moments survive from a start with parallel spins.", "The band gap is indirect, from a point near k = (0.83, 0, 0.11) to a point near k = (0.07, 0.39, 0.49). The least direct gap lies at a point near k = (1.02, 0, −0.29). Here k is in the reciprocal axes of the conventional cell."]}, "run_times": {"relaxation_and_ground_state": ["The learned potential PET-MAD, first guess at the structure, which DFT may not use (12 atoms): 11 s on 4 vCPUs (Intel Xeon).", "r²SCAN+rVV10 single point, 2 runs (12 atoms): 7 s (25 k-points) and 15 s (24 k-points, spin-polarised) on 4 vCPUs (AMD EPYC).", "r²SCAN+rVV10 relaxation, 2 runs (12 atoms): 11 s (120 k-points, 5 steps) and 13 s (24 k-points, 8 steps) on 16 vCPUs (AMD EPYC).", "r²SCAN+rVV10 single point with band energies, 2 runs (12 atoms, 36 k-points): 9 s (bands at 63 k-points) and 10 s (bands at 61 k-points) on 16 vCPUs (AMD EPYC).", "r²SCAN+rVV10 single point with band energies (12 atoms, 36 k-points, bands at 15 k-points): 13 s on 4 vCPUs (AMD EPYC).", "r²SCAN+rVV10+SOC single point with band energies (12 atoms, 25 k-points, bands at 12 k-points): 16 s on 16 vCPUs (AMD EPYC).", "Together these used 19 vCPU-minutes."]}}